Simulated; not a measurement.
{"property": "binding energies and charge levels of a defect pair", "host": "wurtzite AlN", "formula": "AlN", "space_group": "P6_3mc", "defect": "Hf on a site of Al next to Si on a site of Al", "symbol": "Hf_Al–Si_Al", "method": "The defects' values and the gaps are calculated by DFT, and not measured. The main ones are the hybrid HSE06's, with PBE0's and r²SCAN's beside them where those were obtained. The program is the DFT code, a plane-wave PAW code, at 420 eV, with one mean-value k-point in each supercell. In every functional the cell is held at r²SCAN's lattice, and the host's sites and the distances between them are r²SCAN's. At each charge r²SCAN relaxed many starts in the small cell (sites, bonds made or broken, spins and random moves), and the best of those in the main cell. HSE06 then relaxed the best few at the charges that might be stable, with further starts where a carrier might settle on one atom. PBE0, whose gap is wider, relaxed HSE06's lowest states again. Charged cells have Kumagai and Oba's correction (Phys. Rev. B 89, 195205), by our own code, with the static permittivity. Band edges are the perfect crystal's in the same functional, a hybrid's from a coarse mesh plus r²SCAN's change to a fine one, and they aren't shifted to the measured gap. As a check of the size, r²SCAN's lowest structures were relaxed again in the large cell. There is no spin–orbit coupling, dispersion term or vibrational energy. Each run's spin is collinear and fixed. Open shells with no net spin were tried only on dangling bonds in a covalent crystal, or where some moments had turned over by themselves. Holes on separate anions were mostly tried only with parallel spins, so their net spin is undecided.", "known_error": "Against 60 measured levels of pairs, most of them in Si and none a deep one in an oxide, this method's HSE06 missed by 0.09 eV on average and by at most 0.42, so close levels or spins may be in the wrong order, and 14 of the 60 came out metastable or at or beyond a band's edge. Against 18 measured binding energies HSE06 missed by 0.21 eV on average and by at most 0.74, nearly always binding too strongly. Other functionals' values weren't checked against measurements. Levels in wide-gap oxides and nitrides are probably less sure, since they move with the share of exact exchange. The large cell moved about 95% of r²SCAN's levels and bindings by 0.09 eV or less, though it tends to move a layered host's further. Searching 61 defects again, with three times the random moves, found a lower state in HSE06 for 5 of them, by 0.2 to 0.5 eV, and at 7 of 183 stable charges.", "definitions": "The two parts are nearest neighbours of their kinds of site, and an interstitial lies beside its partner or on an atom beside it. A binding energy is the separate parts' energy less the pair's, so it's positive where they attract. At a fixed charge the parts share it in the cheapest way that their counted states allow, which may leave a hole (h⁺) or an electron (e⁻) to the crystal. At a given Fermi level each has its own stable charge, and electrons come and go at that level. A neutral defect is the lowest of its neutral state and its charged ones with their carriers given to the crystal, at the band's edge or self-trapped. Each charge has the lowest sites, shape and spin that were found for it, so a level may join states on unlike sites. Levels are thermodynamic. Stable charges, structures and unlabelled values are HSE06's. A level at or just beyond an edge is of a localised state, and may lie inside the real gap, above all where HSE06's is too narrow. Another functional's values are for the same charges, from its own valence band, and may lie outside its own gap. They're left out where no such state was obtained in it, or its lowest isn't counted. A state isn't counted if a carrier has over 30% of its weight spread on the far half of the atoms, so shallow, hydrogen-like levels are missing, and such a donor or acceptor shows as charged across the gap. Nor is one in which the host breaks down at an extreme charge, by joining its anions with more holes than the parts bring or by further atoms leaving their sites, though most that have a milder charge's shape do count, as do most pairs with v_O at +2. Such states weren't searched in full. A state's energy is its cell's less the perfect cell's, with its electrons exchanged at the valence band's top and no reservoir for its atoms. Its nearest atoms are in Å from its middle. An atom's moment is the spin in its share of the cell, which can be a neighbour's dangling bond's. A small v is a vacancy.", "notes_with_values_in_HSE06_unless_they_name_another_method": ["Some of these results are doubtful; see the notes after them."], "band_gap_eV": {"HSE06": 5.6, "PBE0": 6.32, "r2SCAN": 4.88}, "binding_energies": {"at_fixed_charge": [{"reaction": "Hf_Al(+1) + Si_Al(+1) → Hf_Al–Si_Al(+2)", "binding_eV": {"HSE06": -0.49, "PBE0": -0.5, "r2SCAN": -0.49, "r2SCAN_in_the_large_cell": -0.49}}, {"reaction": "Hf_Al(0) + Si_Al(+1) → Hf_Al–Si_Al(+1)", "binding_eV": {"HSE06": 0.12, "PBE0": 0.12, "r2SCAN": 0.09, "r2SCAN_in_the_large_cell": 0.09}}, {"reaction": "Hf_Al(-1) + Si_Al(+1) → Hf_Al–Si_Al(0)", "binding_eV": {"HSE06": 0.92, "PBE0": 0.92, "r2SCAN": 0.87, "r2SCAN_in_the_large_cell": 0.89}}, {"reaction": "Hf_Al(-1) + Si_Al(+1) + e⁻ → Hf_Al–Si_Al(-1)", "binding_eV": {"HSE06": 1.59}}, {"reaction": "Hf_Al(-1) + Si_Al(-1) → Hf_Al–Si_Al(-2)", "binding_eV": {"HSE06": 1.66, "PBE0": 1.66, "r2SCAN": 1.56, "r2SCAN_in_the_large_cell": 1.57}}], "by_fermi_level_in_HSE06": [{"fermi_level": "the valence band's top", "reaction": "Hf_Al(+1) + Si_Al(+1) → Hf_Al–Si_Al(+2)", "binding_eV": {"HSE06": -0.49}}, {"fermi_level": "mid-gap", "reaction": "Hf_Al(+1) + Si_Al(+1) → Hf_Al–Si_Al(+2)", "binding_eV": {"HSE06": -0.49}}, {"fermi_level": "the conduction band's bottom", "reaction": "Hf_Al(-1) + Si_Al(-1) → Hf_Al–Si_Al(-2)", "binding_eV": {"HSE06": 1.66}}], "between_neutral_defects_in_HSE06": {"binding_eV": {"HSE06": 1.06}, "with_their_carriers_in_the_crystal": ["Si_Al(+1)"]}, "further_apart_in_r2SCAN": {"charge": 2, "about": "Some pairings beyond nearest neighbours, on the nearest pair's kinds of site, each relaxed once at its spin, with no search. A negative energy means that it's bound more strongly.", "pairings": [{"sites_apart_Å": 4.37, "energy_above_the_nearest_pair_eV": {"r2SCAN": -0.12}}, {"sites_apart_Å": 4.37, "energy_above_the_nearest_pair_eV": {"r2SCAN": -0.11}}, {"sites_apart_Å": 4.37, "energy_above_the_nearest_pair_eV": {"r2SCAN": -0.09}}]}}, "stable_charges_in_HSE06": [2, 1, 0, -1, -2], "charge_transition_levels": [{"transition": "(+2/+1)", "above_valence_band_eV": {"HSE06": 4.32, "PBE0": 4.71, "r2SCAN": 3.75, "r2SCAN_in_the_large_cell": 3.75}, "below_conduction_band_in_HSE06_eV": 1.28}, {"transition": "(+1/0)", "above_valence_band_eV": {"HSE06": 4.66, "PBE0": 5.03, "r2SCAN": 4.08, "r2SCAN_in_the_large_cell": 4.07}, "below_conduction_band_in_HSE06_eV": 0.94}, {"transition": "(0/-1)", "above_valence_band_eV": {"HSE06": 4.92, "PBE0": 5.3, "r2SCAN": 4.35, "r2SCAN_in_the_large_cell": 4.35}, "below_conduction_band_in_HSE06_eV": 0.68}, {"transition": "(-1/-2)", "above_valence_band_eV": {"HSE06": 5.41, "PBE0": 5.8, "r2SCAN": 4.86, "r2SCAN_in_the_large_cell": 4.86}, "below_conduction_band_in_HSE06_eV": 0.19}], "parts_alone": {"Hf_Al": {"stable_charges_in_HSE06": [1, 0, -1], "charge_transition_levels": [{"transition": "(+1/0)", "above_valence_band_eV": {"HSE06": 4.94, "PBE0": 5.32, "r2SCAN": 4.33, "r2SCAN_in_the_large_cell": 4.34}, "below_conduction_band_in_HSE06_eV": 0.66}, {"transition": "(0/-1)", "above_valence_band_eV": {"HSE06": 5.45, "PBE0": 5.83, "r2SCAN": 4.87, "r2SCAN_in_the_large_cell": 4.87}, "below_conduction_band_in_HSE06_eV": 0.15}]}, "Si_Al": {"stable_charges_in_HSE06": [1, -1], "charge_transition_levels": [{"transition": "(+1/-1)", "above_valence_band_eV": {"HSE06": 5.54, "PBE0": 5.92, "r2SCAN": 4.95, "r2SCAN_in_the_large_cell": 4.95}, "below_conduction_band_in_HSE06_eV": 0.06}], "levels_of_metastable_charges_between": [{"transition": "(0/-1)", "above_valence_band_eV": {"HSE06": 5.4, "PBE0": 5.77, "r2SCAN": 4.88, "r2SCAN_in_the_large_cell": 4.88}, "below_conduction_band_in_HSE06_eV": 0.2}]}}, "states": [{"method": "HSE06", "charge": 2, "stable_for_fermi_levels_eV": [0.0, 4.32], "net_spin_μB": 0, "structure": "One Hf lies on a 4-fold site of Al, with 5 N at 2.01 to 2.88 Å. One Si lies on a 4-fold site of Al, with 4 N at 1.75 to 1.78 Å. Those two atoms are 3.18 Å apart.", "energy_eV": {"HSE06": -15285.942}, "of_which_Kumagai_Oba_correction_eV": 1.247, "nearest_atoms": ["Hf -0.79 1.38 -0.05", "Si 0.79 -1.38 0.05", "N 2.24 -2.20 -0.51", "N 0.89 0.29 -0.56", "N -0.70 -2.15 -0.51", "N 0.76 -1.32 1.83", "N -2.47 0.41 -0.59", "N -0.80 3.32 -0.59", "N -0.80 1.37 1.99"], "next_state_found": {"method": "HSE06", "higher_by_eV": {"HSE06": 0.06}, "net_spin_μB": 0, "structure": "One Si lies on a 4-fold site of Al, with 4 N at 1.76 to 1.79 Å. One Hf lies on a 4-fold site of Al, with 5 N at 2.01 to 2.91 Å. Those two atoms are 3.19 Å apart."}}, {"method": "HSE06", "charge": 1, "stable_for_fermi_levels_eV": [4.32, 4.66], "net_spin_μB": 1, "structure": "One Hf lies on a 4-fold site of Al, with 5 N at 2.02 to 2.76 Å. One Si lies on a 4-fold site of Al, with 4 N at 1.73 to 1.78 Å. Those two atoms are 3.25 Å apart. Its largest moments, in μB, are 0.48 on Hf.", "energy_eV": {"HSE06": -15281.619}, "of_which_Kumagai_Oba_correction_eV": 0.422, "nearest_atoms": ["Hf -0.79 1.42 -0.12", "Si 0.79 -1.42 0.12", "N 0.92 0.20 -0.48", "N 2.23 -2.25 -0.45", "N 0.75 -1.36 1.90", "N -0.71 -2.19 -0.46", "N -0.85 3.40 -0.53", "N -2.52 0.37 -0.57", "N -0.79 1.37 2.03"], "next_state_found": {"method": "HSE06", "higher_by_eV": {"HSE06": 0.04}, "net_spin_μB": 1, "structure": "One Si lies on a 4-fold site of Al, with 4 N at 1.78 to 1.84 Å. One Hf lies on a 4-fold site of Al, with 5 N at 2.01 to 2.93 Å. Those two atoms are 2.94 Å apart. Its largest moments, in μB, are 0.29 on Hf and 0.17 on Si."}}, {"method": "HSE06", "charge": 0, "stable_for_fermi_levels_eV": [4.66, 4.92], "net_spin_μB": 0, "structure": "One Hf lies on a 4-fold site of Al, with 4 N at 2.02 to 2.17 Å. One Si lies 0.36 Å from a 4-fold site of Al, with 4 N at 1.82 to 2.09 Å. Those two atoms are 2.67 Å apart.", "energy_eV": {"HSE06": -15276.964}, "of_which_Kumagai_Oba_correction_eV": 0, "nearest_atoms": ["Hf -0.62 1.18 -0.07", "Si 0.62 -1.18 0.07", "N -0.55 -2.35 -0.68", "N 1.18 0.36 -0.76", "N 0.95 -1.38 1.86", "N -2.37 0.42 -0.73", "N -0.64 1.37 2.00", "N 2.35 -2.18 -0.55", "N -0.61 3.26 -0.65"], "next_state_found": {"method": "HSE06", "higher_by_eV": {"HSE06": 0.17}, "net_spin_μB": 0, "structure": "One Hf lies on a 4-fold site of Al, with 4 N at 2.00 to 2.16 Å. One Si lies on a 4-fold site of Al, with 3 N at 1.82 to 1.84 Å. Those two atoms are 2.76 Å apart. Of the host's other atoms, these have drawn together: Al–N from 3.08 to 1.99 Å."}}, {"method": "HSE06", "charge": -1, "stable_for_fermi_levels_eV": [4.92, 5.41], "net_spin_μB": 1, "structure": "One Hf lies 0.40 Å from a 4-fold site of Al, with 5 N at 2.00 to 2.93 Å and 1 Si at 2.58 Å. One Si lies on a 4-fold site of Al, with 3 N at 1.85 to 1.87 Å and 1 Hf at 2.58 Å. Those two atoms are 2.58 Å apart. Of the host's other atoms, these have drawn together: Al–N from 3.08 to 1.96 Å. Its largest moments, in μB, are 0.36 on Hf and 0.16 on Si.", "energy_eV": {"HSE06": -15272.044}, "of_which_Kumagai_Oba_correction_eV": -0.011, "nearest_atoms": ["Hf 0.60 -0.35 1.09", "Si -0.60 0.35 -1.09", "N 0.88 -0.50 -1.82", "N -2.19 -0.40 -1.71", "N -0.75 2.11 -1.71", "N -1.03 0.61 1.75", "N 2.50 0.51 0.75", "N 0.81 -2.42 0.75", "N 0.83 -0.48 3.38"], "next_state_found": {"method": "HSE06", "higher_by_eV": {"HSE06": 0.42}, "net_spin_μB": 1, "structure": "One Si lies 0.44 Å from a 4-fold site of Al, with 4 N at 1.81 to 2.24 Å, 1 Al at 2.58 Å and 1 Hf at 2.58 Å. One Hf lies on a 4-fold site of Al, with 5 N at 2.03 to 2.81 Å and 1 Si at 2.58 Å. Those two atoms are 2.58 Å apart. Its largest moments, in μB, are 0.38 on Hf."}}, {"method": "HSE06", "charge": -2, "stable_for_fermi_levels_eV": [5.41, 5.6], "net_spin_μB": 0, "structure": "One Hf lies 0.45 Å from a 4-fold site of Al, with 5 N at 2.00 to 2.91 Å and 1 Si at 2.47 Å. One Si lies on a 4-fold site of Al, with 3 N at 1.87 to 1.93 Å and 1 Hf at 2.47 Å. One N lies between the sites, with 3 Al at 1.78 to 1.94 Å and 1 Hf at 2.00 Å. A 4-fold site of N is empty, 1.54 Å from the Hf, 1.87 Å from the Si and 1.01 Å from the N.", "energy_eV": {"HSE06": -15266.632}, "of_which_Kumagai_Oba_correction_eV": 0.334, "nearest_atoms": ["Hf 1.02 -0.59 0.40", "Si -0.13 0.07 -1.69", "N -0.59 0.35 1.12", "Al -0.34 2.10 0.93", "Al -1.98 -0.75 0.93", "N 1.34 -0.78 -2.49", "N -1.78 -0.64 -2.38", "N -0.34 1.86 -2.37", "Al -0.35 0.21 3.04", "N 2.97 0.25 0.14", "N 1.27 -2.71 0.13", "N 1.27 -0.74 2.76", "N -2.02 -0.82 2.84", "N -0.29 2.16 2.85"], "next_state_found": {"method": "HSE06", "higher_by_eV": {"HSE06": 0.8}, "net_spin_μB": 2, "structure": "One Hf lies on a 4-fold site of Al, with 4 N at 2.11 to 2.25 Å and 1 Si at 2.57 Å. One Si lies 0.40 Å from a 4-fold site of Al, with 4 N at 1.80 to 2.17 Å, 1 Hf at 2.57 Å and 1 Al at 2.63 Å. Those two atoms are 2.57 Å apart. Its largest moments, in μB, are 0.68 on Hf and 0.11 on N."}}, {"method": "HSE06", "charge": -3, "stable_for_fermi_levels_eV": null, "net_spin_μB": 1, "structure": "One Hf lies 0.36 Å from a 4-fold site of Al, with 4 N at 2.04 to 2.37 Å and 1 Si at 2.52 Å. One Si lies 0.34 Å from a 4-fold site of Al, with 3 N at 1.78 to 1.99 Å and 1 Hf at 2.52 Å. Those two atoms are 2.52 Å apart. Of the host's other atoms, these have drawn together: Al–N from 3.08 to 1.97 Å. Its largest moments, in μB, are 0.25 on Hf and 0.12 on N.", "energy_eV": {"HSE06": -15260.403}, "of_which_Kumagai_Oba_correction_eV": 1.063}], "search": {"charges_tried": [-4, -3, -2, -1, 0, 1, 2, 3, 4], "r2SCAN_relaxations_in_the_small_cell": 438, "r2SCAN_relaxations_in_the_main_cell": 50, "HSE06_relaxations": 20}, "host_crystal": {"lattice": "relaxed in r²SCAN", "primitive_cell_Å": ["3.1066 0.0000 0.0000", "-1.5533 2.6904 0.0000", "0.0000 0.0000 4.9785"], "atoms_Å": ["Al 0.0000 1.7936 0.0010", "Al 1.5533 0.8968 2.4902", "N 0.0000 1.7936 1.9008", "N 1.5533 0.8968 4.3900"], "static_permittivity_in_r2SCAN_xx_yy_zz": [7.7, 7.7, 9.1], "supercells": {"small": {"atoms": 72, "nearest_image_Å": 9.6}, "main": {"atoms": 160, "nearest_image_Å": 12.4, "matrix": [[-4, 0, 0], [1, -2, 2], [2, 5, 0]], "k_point": [0.188, 0.145, 0.25]}, "large": {"atoms": 320, "nearest_image_Å": 15.9}}}, "notes_on_the_results": {"notes_with_values_in_HSE06_unless_they_name_another_method": ["Hf_Al–Si_Al(-2) has more of the host's atoms off their sites than at +2, so its further carriers may be held by the rearranged host as much as by the defect.", "Hf_Al(-1) has another spin within 0.1 eV, so its spin is undecided."]}, "run_times": ["search of many r²SCAN relaxations, four at a time, in the small cell, 13 runs (72 atoms): 318 to 877 s each on 16 vCPUs (AMD EPYC, Intel Xeon).", "r²SCAN relaxation, in the main cell, 54 runs: 26 to 196 s each on 8 vCPUs (AMD EPYC, Intel Xeon).", "HSE06 band edges, in the primitive cell (4 atoms): 8 s on 32 vCPUs (AMD EPYC).", "r²SCAN band edges, in the primitive cell, 2 runs (4 atoms): 6 to 10 s each on 32 vCPUs (AMD EPYC).", "HSE06 relaxation, in the main cell, 21 runs: 5 to 15 s each on one H100.", "r²SCAN relaxation, in the large cell: 29 s on 32 vCPUs (AMD EPYC).", "r²SCAN relaxation, in the large cell, 5 runs: 5 to 7 s each on one H100.", "PBE0 relaxation, in the main cell, 6 runs: 4 to 8 s each on one H100.", "PBE0 band edges, in the primitive cell (4 atoms): 9 s on 32 vCPUs (AMD EPYC)."]}